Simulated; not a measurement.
{"formula": "KNa2ZrF8", "space_group": "P2/m", "property": "orbital make-up of the electronic states", "method": {"name": "r²SCAN, with Löwdin's projections of the states", "program": "our DFT code", "known_error": "In our tests on 61 crystals, our DFT code and VASP agreed within 0.05 eV on a centre and 1 point on a share nine times in ten, but another choice of orbitals often changes a share by 10 to 60% of itself, and typically moves a centre by 0.1 eV, or by 0.3 for an early metal's d and 0.7 for a metal's p."}, "notes": ["Our DFT code projects the states on free atoms' orbitals, made orthogonal by Löwdin's method, and our own script averages over energy, so counts and shares are approximate.", "A shell's centre is the mean energy of the middle 80% of its filled states, over all its element's atoms, and its marks are the means around their 10% and 90% points. Its count includes its share of the bonds, so a formally empty shell has one too.", "What a shell has below the lowest energy that is counted, as in the 2s bands of N, O and F, is left out, so its count can be short.", "Energies are from the valence-band top, and states are counted down to −12 eV, or −17 for K 3p. A shell may have gaps between its marks, so its centre is a mean and needn't be a level. Weight in a distant band can pull a mark far out, and the centre too.", "The shares of the highest filled and the lowest empty state are means over any states that are degenerate with them. Those within 0.3 eV can differ, since a flatter band nearby can outweigh that state.", "The rest of the states lies in shells that aren't named, such as most elements' outer s, or in no orbital, as between the atoms. Most metals' empty p shells aren't projected on, so their neighbours' counts and shares take in part of that weight.", "The remaining notes are on the crystal's structure and ground state.", "Where the moments lie on non-metals, the gap in r²SCAN can be far narrower than a hybrid functional's.", "r²SCAN can choose the wrong magnetic order, or give one to a crystal that really has none."], "caution": "The crystal's structure or ground state is in some doubt; see the notes after the results.", "structure": {"cell": {"a": 4.72, "b": 7.487, "c": 5.26, "beta": 90.2}, "sites": [["K", "1a", 0, 0, 0], ["Na", "2l", 0.5, 0.2685, 0.5], ["Zr", "1b", 0, 0.5, 0], ["F", "2m", 0.209, 0, 0.5315], ["F", "2n", 0.2483, 0.5, 0.6875], ["F", "4o", 0.2356, 0.3022, 0.1513]], "relaxed_in": "r²SCAN", "starting_structure": "a calculated one from the Alexandria database"}, "values": {"filled_shells": {"K 3p": {"electrons_per_atom": 6.0, "centre_eV": -8.94, "lower_mark_eV": -9.0, "upper_mark_eV": -8.8}, "Zr 4d": {"electrons_per_atom": 1.5, "centre_eV": -2.16, "lower_mark_eV": -2.6, "upper_mark_eV": -1.5}, "F 2p": {"electrons_per_atom": 5.6, "centre_eV": -1.02, "lower_mark_eV": -2.3, "upper_mark_eV": -0.2}}, "shares_within_0.3_eV_of_the_valence_band_top_percent": {"F 2p": 99, "the rest": 1}, "shares_within_0.3_eV_of_the_conduction_band_bottom_percent": {"F 2p": 97, "the rest": 3}, "shares_of_the_highest_filled_state_percent": {"F 2p": 99, "the rest": 1}, "shares_of_the_lowest_empty_state_percent": {"F 2p": 97, "the rest": 3}}, "ground_state": {"method": "r²SCAN", "program": "our DFT code", "energy_above_hull_meV_per_atom": 60, "magnetic_order": "antiferromagnetic"}, "notes_on_the_results": {"notes": ["The highest energy at which K 3p holds most of the states is −8.82 eV, and the next band begins 5.40 eV above that.", "The remaining notes are on the crystal's structure and ground state.", "Started from a learned potential's guess instead, DFT relaxes the crystal into another form, with space group P2/m and 15.97 Å³ per atom, which is 12 meV per atom lower, and which the energy above the hull doesn't count."]}, "run_times": {"this_property": ["Our DFT code, r²SCAN single point with density of states (24 atoms, 4×4×4 k-mesh, 9×9×9 k-mesh for the density of states, spin-polarised): 2.9 min on 16 vCPUs (Intel Xeon)."]}}